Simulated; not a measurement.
{"formula": "Ca3SbO6", "space_group": "R-3", "property": "magnetic ground state among collinear orders", "method": {"name": "r²SCAN", "program": "dft", "known_error": "On oxides and halides that come out as metals without a U in our tests, it told rightly whether a magnet has a net moment or is an antiferromagnet in 25 of 44, and gave moments to 32 of 38 that have no magnetic order. Its competing phases and elements may have used one too. Put on one zero, their energies agreed within 0.13 meV per atom in nine of ten, but about one magnetic run in fifty ended in another state."}, "notes": ["The moments are spins alone, and a site's is that within a sphere whose radius is about 0.4 of its atom's shortest bond.", "A label such as O1 counts that element's sites, in the structure's order.", "The values with spin–orbit coupling rest on a further run, with no atom moved and the spins started along c. All the others leave it out.", "Without a U, r²SCAN can turn an insulating oxide or halide with moments into a metal.", "r²SCAN can give a metal moments that are too large, or that the real one lacks, and can choose the wrong order."], "caution": "Some of these results are doubtful; see the notes after them.", "structure": {"cell": {"a": 9.488, "c": 11.078}, "sites": [["Ca", "18f", 0.0381, 0.2682, 0.2073], ["Sb", "3a", 0, 0, 0], ["Sb", "3b", 0, 0, 0.5], ["O", "18f", 0.026, 0.1783, 0.8918], ["O", "18f", 0.0288, 0.1906, 0.4045]], "relaxed_in": "r²SCAN", "starting_structure": "a calculated one from the Alexandria database"}, "values": {"magnetic_order": "ferromagnetic", "kind_of_order_is_decided_in_this_method": true, "net_moment_μB_per_formula_unit": 1.0, "magnetisation_T": 0.081, "site_moments_μB": {"O1": 0.14, "O2": 0.17}, "spin_polarisation_at_fermi_level_percent": -100, "whole_band_gap_of_the_insulating_spin_eV": 4.66, "with_spin_orbit": {"sizes_of_spin_moments_μB": {"O": 0.16}, "net_spin_moment_μB_per_formula_unit": 1.0}, "without_it_on_the_same_k_points": {"sizes_of_spin_moments_μB": {"O": 0.16}, "net_spin_moment_μB_per_formula_unit": 1.0}, "list_of_orders": [{"order": "parallel spins", "energy_meV_per_magnetic_atom": 0}, {"order": "spins opposed in 1/3 of the O2–O2 pairs at 3.10 Å", "energy_meV_per_magnetic_atom": 6.5}, {"order": "no moments", "energy_meV_per_magnetic_atom": 11.7}]}, "ground_state": {"method": "r²SCAN", "program": "dft", "energy_above_hull_meV_per_atom": 56}, "notes_on_the_results": {"notes": ["By their coarse meshes of k-points, the list's energies can be several meV off.", "The polarisation is averaged over about 0.1 eV, and is negative since it favours the minority spin.", "This is the lowest state found from nine collinear starts. The list's distances and energies, per O, are from rougher runs with fewer k-points, on the structure relaxed from parallel spins. With the two compared states relaxed and with the full k-points, the best other state lies 6.0 meV per O higher.", "It is a half-metal, with its gap in the majority spin."]}}